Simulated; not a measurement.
{"formula": "Sr3(Se2O5)(SeO3)Cl2", "space_group": "Pnma", "property": "Bader charges", "method": {"name": "r²SCAN, with Bader's analysis of the density", "program": "our DFT code", "known_error": "In our tests on over 100 crystals, our DFT code's and VASP's mean charges of an element differed by 0.01 e in the median, and by about 0.3 e at most, in perchlorates, where our DFT code's match a calculation with all the electrons."}, "notes": ["Sites are numbered by element in the order of the structure's list, and are given only where an element's atoms differ by 0.05 e or more.", "A Bader charge is not an oxidation state: in a salt it's usually smaller, and in an alloy it also counts how the atoms share the space.", "Our own script averages the atoms' charges, and gives any maximum of the density on a bond between two like atoms of a non-metal or metalloid to those atoms.", "The remaining notes are on the crystal's structure and ground state.", "The gap in r²SCAN is typically 20 to 30% too narrow, by our tests."], "structure": {"cell": {"a": 11.61, "b": 5.533, "c": 17.444}, "sites": [["Sr", "4c", 0.0392, 0.25, 0.1991], ["Sr", "4c", 0.3673, 0.25, 0.5132], ["Sr", "4c", 0.3702, 0.25, 0.0762], ["Se", "4c", 0.128, 0.25, 0.8968], ["Se", "4c", 0.2567, 0.25, 0.6934], ["Se", "4c", 0.4458, 0.25, 0.8347], ["Cl", "4c", 0.103, 0.25, 0.5002], ["Cl", "4c", 0.2553, 0.25, 0.3052], ["O", "4c", 0.2007, 0.25, 0.9813], ["O", "4c", 0.4038, 0.25, 0.7332], ["O", "8d", 0.0312, 0.0109, 0.676], ["O", "8d", 0.0346, 0.0157, 0.9122], ["O", "8d", 0.216, 0.5178, 0.1343]], "relaxed_in": "r²SCAN", "starting_structure": "a calculated one from the Materials Project"}, "values": {"mean_charges_e": {"Sr": 1.69, "Se": 2.05, "Cl": -0.81, "O": -1.2}, "charges_of_unlike_sites_e": {"O1": -1.23, "O2": -1.11, "O3": -1.18, "O4": -1.24, "O5": -1.2}, "mean_basin_volumes_Å3": {"Sr": 17.2, "Se": 15.7, "Cl": 31.6, "O": 14.8}}, "ground_state": {"method": "r²SCAN", "program": "our DFT code", "energy_above_hull_meV_per_atom": 0, "magnetic_order": "none"}, "run_times": {"this_property": ["Our DFT code, r²SCAN single point with Bader charges (64 atoms, 40 k-points): 32 s on 16 vCPUs (AMD EPYC)."]}}